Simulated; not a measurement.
{"formula": "Zr4PSe5", "space_group": "C2/m", "property": "plasma frequency and Fermi velocity", "method": {"name": "r²SCAN", "program": "The DFT code and BoltzTraP2 26.3.1", "known_error": "In our tests on 28 metals, its plasma frequencies missed the measured ones by 13% in the median and were mostly too high, most of all in the magnets Fe and FeSn, at 1.7 and 2.6 times the measured."}, "notes": ["BoltzTraP2 interpolated the bands from 13885 irreducible k-points. The sums over the Fermi surface are at 300 K, without spin–orbit coupling. The plasma frequency is Drude's, unscreened. All electrons are taken to have one mean free path λ, which isn't calculated. Correlations that make electrons heavier are left out."], "values": {"plasma_frequency_eV": 2.69, "rms_fermi_velocity_1e5_m_per_s": 4.19, "resistivity_times_mean_free_path_1e-16_ohm_m2": 31.4, "lowest_plasma_frequency_eV": 1.49, "highest_plasma_frequency_eV": 3.58, "resistivity_times_mean_free_path_along_best_axis_1e-16_ohm_m2": 19.4, "resistivity_times_mean_free_path_along_worst_axis_1e-16_ohm_m2": 99.3}, "structure": {"cell": {"a": 16.545, "b": 3.764, "c": 7.622, "beta": 102.28}, "sites": [["Zr", "4i", 0.1591, 0, 0.0794], ["Zr", "4i", 0.4993, 0, 0.7658], ["P", "2a", 0, 0, 0], ["Se", "2c", 0, 0, 0.5], ["Se", "4i", 0.3301, 0, 0.177], ["Se", "4i", 0.3341, 0, 0.6689]], "relaxed_in": "r²SCAN", "starting_structure": "a calculated one from the Alexandria database"}, "ground_state": {"method": "r²SCAN", "program": "dft", "energy_above_hull_meV_per_atom": 32, "magnetic_order": "none"}, "notes_on_the_results": {"notes": ["The plasma frequency is 3.58 eV along b, 2.59 at 8° from a and 1.49 at 8° from the normal to the ab plane, with a root mean square of 2.69. On their own k-mesh, these sums have 0.37 states per eV and atom at the Fermi level.", "The resistivity times λ is 19.4 × 10⁻¹⁶ Ω m² along b, 29.4 at 5° from a and 99.3 at 5° from the normal to the ab plane, with a harmonic mean of 31.4."]}, "run_times": {"this_property": ["r²SCAN single point with band energies, 7 runs (10 atoms, 225 k-points): from 13 s (bands at 86 k-points) to 34 s (bands at 1,009 k-points) on 16 vCPUs (AMD EPYC), summing to 2.8 min.", "BoltzTraP2, band interpolation and Boltzmann transport, 4 runs (10 atoms, 4 bands): from 3 s (86 irreducible k-points) to 15 s (2,018 irreducible k-points) on 4 vCPUs (Intel Xeon), summing to 24 s.", "BoltzTraP2, band interpolation and Boltzmann transport, 2 runs (10 atoms, 4 bands): 1.9 min (6,421 irreducible k-points) and 11 min (13,885 irreducible k-points) on 32 vCPUs (AMD EPYC).", "r²SCAN single point with band energies, 15 runs (10 atoms, 225 k-points): from 25 s (bands at 320 k-points) to 56 s (bands at 1,735 k-points) on 16 vCPUs (AMD EPYC), summing to 12 min.", "Together these used 11 vCPU-hours."]}}